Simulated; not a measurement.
{"formula": "C16H20O2P2", "space_group": "P2_1/c", "property": "spin–orbit splittings at the band edges", "method": {"name": "r²SCAN with spin–orbit coupling", "program": "dft", "known_error": "In our tests on 11 semiconductors with no atom heavier than tellurium, r²SCAN's split-off energies were typically 5% under the measured ones (in Carrier and Wei, arXiv:cond-mat/0403409), while its gaps are usually too narrow, and its spin splittings have had only one test against measurement (Sakano et al., arXiv:1205.3005)."}, "notes": ["The bands, and so the gap, were made self-consistent with spin–orbit coupling, with no atom moved.", "The crystal has an inversion, which with time reversal keeps every level twofold, so no band's spins are split.", "Coordinates of k are in the reciprocal axes of the conventional cell.", "The remaining notes are on the crystal's structure and ground state.", "In a crystal of molecules, the gap in r²SCAN+rVV10 was typically 35 to 45% narrower than by G₀W₀ in our tests."], "structure": {"cell": {"a": 5.423, "b": 7.197, "c": 19.876, "beta": 105.22}, "sites": [["C", "4e", 0.0193, 0.1958, 0.2046], ["C", "4e", 0.0484, 0.0166, 0.8987], ["C", "4e", 0.1435, 0.1105, 0.1511], ["C", "4e", 0.2285, 0.2373, 0.6108], ["C", "4e", 0.3771, -0.0042, 0.1896], ["C", "4e", 0.3724, 0.5233, 0.0524], ["C", "4e", 0.4243, 0.3471, 0.0284], ["C", "4e", 0.451, 0.6815, 0.023], ["H", "4e", 0.0322, 0.5758, 0.5612], ["H", "4e", 0.0393, 0.5861, 0.2651], ["H", "4e", 0.1009, 0.1316, 0.8693], ["H", "4e", 0.1495, 0.7222, 0.8208], ["H", "4e", 0.1543, 0.2145, 0.7408], ["H", "4e", 0.221, 0.5598, 0.4243], ["H", "4e", 0.315, 0.6172, 0.718], ["H", "4e", 0.4168, 0.6793, 0.5392], ["H", "4e", 0.4753, 0.5647, 0.6534], ["H", "4e", 0.5126, 0.0817, 0.2271], ["P", "4e", 0.209, 0.4987, 0.1193], ["O", "4e", 0.3421, 0.2982, 0.5613]], "relaxed_in": "r²SCAN+rVV10", "starting_structure": "a measured one from the Crystallography Open Database"}, "values": {"r²SCAN_gap_without_the_coupling_eV": 2.78, "r²SCAN_gap_with_the_coupling_eV": 2.78, "valence_top_at": "near k = (0, 0.46, 0)", "conduction_bottom_at": "near k = (0.46, 0.42, 0.04)", "valence_spin_splitting_meV": 0, "valence_spin_splitting_coefficient_α_eV_Å": 0, "conduction_spin_splitting_meV": 0, "conduction_spin_splitting_coefficient_α_eV_Å": 0}, "ground_state": {"method": "r²SCAN+rVV10", "program": "dft", "energy_above_hull_meV_per_atom": 187, "magnetic_order": "none"}, "notes_on_the_results": {"notes": ["Without the coupling, neither edge is a threefold level that lies clear of the other bands, so no split-off energy is given."]}, "run_times": {"this_property": ["r²SCAN single point, 2 runs (80 atoms): 24 s (16 k-points) and 25 s (60 k-points) on 16 vCPUs (Intel Xeon).", "r²SCAN single point with band energies, 6 runs (80 atoms, 16 k-points): from 17 s (bands at 10 k-points) to 34 s (bands at 37 k-points) on 16 vCPUs (Intel Xeon), summing to 2.5 min.", "r²SCAN+SOC single point with band energies (80 atoms, 16 k-points, with a search for the band edges over many further k-points): 60 s on 16 vCPUs (Intel Xeon).", "Together these used 70 vCPU-minutes."]}}